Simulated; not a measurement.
{"formula": "LiVO2(TeO3)", "space_group": "P2_12_12_1", "property": "electronic permittivity and Born charges", "method": {"name": "HSE06 perturbation theory, with the ions held, on the structure from r²SCAN", "program": "dft", "known_error": "In our tests of HSE06 on 19 crystals without moments, the electronic permittivity was typically 2% from the measured one, and at worst 35% too low."}, "notes": ["The indices and the reflectance, at normal incidence, hold well below the gap and above the vibrations, and the polarisability is by Clausius and Mossotti's relation. A single permittivity is a mean over directions, and the single index and the reflectance follow from the mean electronic permittivity. The principal indices are listed lowest first, and the birefringence is their spread.", "Tensors have x along a and y in the plane of a and b, and a Born tensor is that of the atom at its site's listed position, with a row for each direction of the field. An element's sites are numbered in the structure's order.", "The structure's stability wasn't tested in HSE06.", "The values leave out spin–orbit coupling.", "The remaining notes are on the crystal's structure and ground state.", "In a chromate or an alkali metal's vanadate, the gap in r²SCAN can be too wide, as four were by 15 to 23% in our tests."], "caution": "The crystal's structure or ground state is in some doubt; see the notes after the results.", "values": {"electronic_permittivity": 4.1, "refractive_index": 2.02, "principal_refractive_indices": [1.955, 2.033, 2.085], "birefringence": 0.13, "reflectance_below_the_gap": 0.115, "electronic_polarisability_Å3_per_formula_unit": 12.4, "electronic_permittivity_tensor": [[4.13, 0, 0], [0, 3.82, 0], [0, 0, 4.35]], "born_charges_e": [{"site": "Li", "mean": 1.29, "tensor": [[1.15, -0.15, -0.04], [0.15, 1.29, 0.16], [0.04, 0.04, 1.42]]}, {"site": "V", "mean": 4.29, "tensor": [[4.26, 0.94, 0.57], [0.59, 3.9, -1.08], [-0.6, -0.28, 4.73]]}, {"site": "Te", "mean": 4.49, "tensor": [[4.76, 1.1, 1.25], [1.09, 3.81, -1.37], [0.08, -0.52, 4.89]]}, {"site": "O1", "mean": -1.84, "tensor": [[-1.82, 0.21, -1.23], [0.34, -1.07, 0.37], [-0.81, -0.08, -2.65]]}, {"site": "O2", "mean": -2.04, "tensor": [[-1.54, -0.04, -0.77], [0.3, -1.75, -0.62], [-0.33, -0.83, -2.81]]}, {"site": "O3", "mean": -2.35, "tensor": [[-2.2, -1.09, -0.79], [-1.9, -2.9, -0.15], [-0.56, 0.47, -1.94]]}, {"site": "O4", "mean": -2.35, "tensor": [[-3.3, 1.08, -1.18], [1.12, -1.37, 0.85], [-1.86, 1.11, -2.37]]}, {"site": "O5", "mean": -1.5, "tensor": [[-1.32, 0.68, 0.38], [0.64, -1.9, -0.6], [0.47, -0.71, -1.27]]}]}, "structure": {"cell": {"a": 5.131, "b": 8.329, "c": 9.579}, "sites": [["Li", "4a", 0.0372, 0.1197, 0.0263], ["V", "4a", 0.0421, 0.4769, 0.1481], ["Te", "4a", 0.0374, 0.1844, 0.6468], ["O", "4a", 0.1591, 0.5079, 0.3094], ["O", "4a", 0.1644, 0.0233, 0.5315], ["O", "4a", 0.1834, 0.6762, 0.0812], ["O", "4a", 0.2157, 0.1004, 0.8079], ["O", "4a", 0.2128, 0.3246, 0.0895]], "relaxed_in": "r²SCAN", "starting_structure": "a calculated one from the Materials Project"}, "ground_state": {"method": "r²SCAN", "program": "dft", "energy_above_hull_meV_per_atom": 0, "magnetic_order": "none"}, "notes_on_the_results": {"notes": ["The field's k-mesh was a little too coarse. So the response is corrected by two thirds of the change that r²SCAN shows from that mesh to a converged one, since HSE06's electronic permittivity changed by about that share in our tests. Uncorrected, its mean is 4.05.", "The remaining notes are on the crystal's structure and ground state.", "Learned potentials relaxed some other structures of this formula and put them higher, and DFT didn't calculate them, so one may still be lower."]}, "run_times": {"this_property": ["HSE06 single point (32 atoms, 8 k-points): 3.4 min on 16 vCPUs (Intel Xeon).", "HSE06 DFPT permittivity and Born charges with their ground state (32 atoms, 8 k-points): 14 min on 16 vCPUs (AMD EPYC).", "r²SCAN DFPT permittivity and Born charges with their ground state, 2 runs (32 atoms): 2.5 min (24 k-points, 96-point k-mesh for the field's response in a reduced basis) and 4.1 min (8 k-points) on 16 vCPUs.", "Together these used 6.5 vCPU-hours."]}}